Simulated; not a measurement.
{"formula": "Pu2Se3", "space_group": "Pnma", "property": "orbital make-up of the electronic states", "method": {"name": "r²SCAN+rVV10, with Löwdin's projections of the states", "program": "our DFT code", "known_error": "In our tests on 61 crystals, our DFT code and VASP agreed within 0.05 eV on a centre and 1 point on a share nine times in ten, but another choice of orbitals often changes a share by 10 to 60% of itself, and typically moves a centre by 0.1 eV, or by 0.3 for an early metal's d and 0.7 for a metal's p."}, "notes": ["Our DFT code projects the states on free atoms' orbitals, made orthogonal by Löwdin's method, and our own script averages over energy, so counts and shares are approximate.", "A shell's centre is the mean energy of the middle 80% of its filled states, over all its element's atoms, and its marks are the means around their 10% and 90% points. Its count includes its share of the bonds, so a formally empty shell has one too.", "Energies are from the Fermi level, and states are counted down to −12 eV, or −17 for Pu 6d and Se 4p. A shell may have gaps between its marks, so its centre is a mean and needn't be a level. Weight in a distant band can pull a mark far out, and the centre too.", "In reality the 5f states of Pu are much changed by spin–orbit coupling and by correlation, which are left out, so their figures are only a rough guide.", "Densities of states are of both spins, and are converged to about 5%, except beside narrow peaks and in dips. Those at the Fermi level are averaged over about 0.1 eV, so beside a steep edge they take in its tail.", "The rest of the states lies in shells that aren't named, such as most elements' outer s, or in no orbital, as between the atoms. Most metals' empty p shells aren't projected on, so their neighbours' counts and shares take in part of that weight.", "The d shell of Pu is wide enough to take in part of the neighbours' states, so its weight in the filled states and at the Fermi level can be too high.", "These states are calculated without spin–orbit coupling, which would split Se 4p.", "The remaining notes are on the crystal's structure and ground state.", "A partly filled 5f shell has several states in r²SCAN, and a calculation can end in one that is up to 0.1 eV per atom above the lowest, with another gap and another ranking of the magnetic orders.", "r²SCAN puts the filled 5f levels of plutonium too high and the empty ones too low, which can close a gap, and then makes its magnetic order unreliable.", "r²SCAN+rVV10 can give a metal moments that are too large, or that the real one lacks, and can choose the wrong order."], "caution": "Some of these results are doubtful; see the notes after them.", "structure": {"cell": {"a": 11.268, "b": 4.092, "c": 11.104}, "sites": [["Pu", "4c", 0.0072, 0.25, 0.1863], ["Pu", "4c", 0.1894, 0.25, 0.5081], ["Se", "4c", 0.1211, 0.25, 0.9466], ["Se", "4c", 0.2707, 0.25, 0.1998], ["Se", "4c", 0.4491, 0.25, 0.8716]], "relaxed_in": "r²SCAN+rVV10", "starting_structure": "a calculated one from the Materials Project"}, "values": {"filled_shells": {"Pu 6d": {"electrons_per_atom": 2.1, "centre_eV": null, "lower_mark_eV": null, "upper_mark_eV": -1.7}, "Pu 5f": {"electrons_per_atom": 5.3, "centre_eV": -1.17, "lower_mark_eV": -2.3, "upper_mark_eV": -0.5}, "Se 4p": {"electrons_per_atom": 4.4, "centre_eV": -3.09, "lower_mark_eV": -4.7, "upper_mark_eV": -1.6}}, "states_at_the_fermi_level_per_eV_per_atom": 0.05, "mean_states_per_eV_per_atom_in_ranges_from_the_fermi_level": {"−1.5 to 0 eV": 1.19, "−0.3 to 0 eV": 0.13, "0 to 0.3 eV": 0.79, "0 to 1.5 eV": 0.61}, "shares_at_the_fermi_level_percent": {"Pu 5f": 89, "Pu 6d": 7, "Se 4p": 4, "the rest": 1}, "states_at_the_fermi_level_per_eV_per_atom_of_its_element": {"Pu 6d": 0.008, "Pu 5f": 0.11, "Se 4p": 0.003}}, "ground_state": {"method": "r²SCAN+rVV10", "program": "our DFT code", "energy_above_hull_meV_per_atom": 0, "magnetic_order": "ferromagnetic", "kind_of_order_is_decided_in_this_method": false}, "notes_on_the_results": {"notes": ["Part of Pu 6d lies far down, among the s bands, which pull its lower mark down to −13.1 eV, and can pull its centre too, which comes out at −4.83 eV, so neither is given as a value.", "Averaged over about 0.1 eV, the curve that gives the ranges' means has 0.111 at its own Fermi level, so the figures at the Fermi level depend much on how the states are smeared and sampled.", "Within 1.5 eV of the Fermi level the density of states, per eV and atom and averaged over about 0.1 eV, is highest (1.82) at the lower end of that range. Within 1.5 eV of the Fermi level it is lowest (0.044) at −0.05 eV.", "The remaining notes are on the crystal's structure and ground state.", "The ground state's moments on plutonium are the spins alone, without the orbital moments that spin–orbit coupling brings. The real moments on plutonium, and their order, may be quite different, or they may vanish.", "The magnetic order is undecided, since the lowest states are too close to rank with confidence.", "The ground state's bands, in r²SCAN+rVV10, touch or overlap only slightly, and that functional can close a real gap.", "Spin–orbit coupling takes the ground state's density of states at the Fermi level from 0.05 to 0.37 per eV per atom."]}, "run_times": {"this_property": ["Our DFT code, r²SCAN+rVV10 single point with density of states (20 atoms, 144 k-points, 576-point k-mesh for the density of states, spin-polarised): 11 min on 16 vCPUs (AMD EPYC)."]}}